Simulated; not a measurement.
{"film": "amorphous SiOₓ with x = 1.75", "gas": "H₂", "method": "Plane-wave PAW DFT in VASP 6.6.1, at Γ, in fixed periodic cells with one neutral molecule or atom of the gas. The learned potential PET-MAD-S 1.6, with D3, proposed the sites and paths, and chose the optimiser's steps. Any structure here was then relaxed on r²SCAN+rVV10's own forces, with a cutoff of 400 eV and VASP's standard PAW datasets for most non-metals. Those settings also gave the vibrations, and leave multiple bonds such as N₂'s about 1% too long. Energies are single points at those structures, with more accurate datasets and a cutoff of 600 eV, in r²SCAN+rVV10, rev-vdW-DF2, PBE0-D3(BJ) and r²SCAN. The last lacks long-range dispersion, and any of them may prefer another site or path than the first's. Spin is assumed to be absent. Energies have no zero-point or thermal term, unless they say so.", "cells": "The film is modelled by 5 periodic cells, with no surface, which were chosen from 12 for a low energy and a wide gap. Each was built from chosen groups, with no dangling bond, by Wooten, Winer and Weaire's bond switching on our own rough springs, at a chosen 2.2 g/cm³, so its chemistry is assumed, and a deposited film has more defects. The learned potential PET-MAD-S 1.6 then relaxed each, with or without a brief anneal, and kept whichever of 30 or more local disturbances lowered it, and r²SCAN+rVV10 relaxed it to zero stress. This case tried 5 of them, with their atoms relaxed again in VASP.", "check_against_measurements": "This case has no verdict of its own. r²SCAN+rVV10's medians, with zero-point energy, were compared with measurements by marks that were set beforehand. Plain, melt-quenched amorphous SiO₂ passes, against silica glass. For He, Ne, H₂, O₂, Ar and N₂ the barriers to diffusion are off by 0.11 eV (14%) on average, and the permeabilities, at 200 to 1,000 °C, by a factor of 5. With Kr too, the permeabilities' activation energies are off by 0.16 eV (19%). Ar's barriers are too high, and O₂'s and N₂'s too low. SiO₂ of ordinary density that was built by bond switching is too open: its permeabilities are about 30 times too high, and their activation energies just miss their mark of 25%. A looser set of four barriers to diffusion, whose real films may differ from these cells, is off by 44%, and misses its mark of 35%. He's in amorphous ZrSiO₄ is within 1%, and water's is too low by under 10% in SiO₂ and by about a quarter in porous SiCOH, but H₂'s in hydrogenated carbon is six times too high. Against membranes that probably have pores or defects, with no mark, the activation energies of He and H₂ in SiC:H are six to eight times too high, and in the most methylated SiCOH, He's is about 20% too high and CO₂'s a third of the measured one. So a deposited film may pass a gas far more easily than these cells do.", "known_errors": "These are of the barrier to permeation in r²SCAN+rVV10, with percentages of the values' mean size. A case's cells scatter by 0.42 eV (37%) on average, as a standard deviation, so a median of five is itself rough. In cells of 22 films, nearly all of light elements, eight k-points or single points in a second code (our DFT code) each moved it by under 0.01 eV (under 1%) on average. Relaxing at the final settings moved it by 0.02 eV (1%), mostly through one cell that fell by a fifth. In the learned potential, eight copies of the cell with one molecule lowered it by 0.04 eV (3%) on average, and by up to 0.12 eV, in the 20 that converged. A harder search from another seed gave the same value, to 0.03 eV, in 24 of 28 cells, a lower one in two, a higher one in one, and no path in one. ", "film_alone": {"atoms_in_a_cell": {"Si": 40, "O": 70}, "density_g_per_cm3": 2.25, "median_gap_at_Γ_eV": {"r²SCAN+rVV10": 4.66, "rev-vdW-DF2": 4.25, "PBE0-D3(BJ)": 6.37, "r²SCAN": 4.71}}, "definitions": "A cell's path is the lowest that was found on which the gas can go on without end, in any one direction, through the periodic film. A window is a narrow place between two voids, and a top is a maximum of the energy along a path. The barrier to permeation is the highest top's energy minus the free gas's, and is negative where the whole path lies below that. The barrier to diffusion is that top's energy minus the cell's lowest site's, for a gas that has come to equilibrium among the sites. The gas has to stay whole, with no new covalent bond, though it may bind to a metal's ion, and H₂O, NH₃, HF and H₂ to any cation. Nothing here includes pinholes, cracks, grain boundaries, pores wider than a cell or transport after a reaction, any of which can carry far more in a real film. The potential searched the windows, dropping any hop in which the gas reacts, and it alone shows that a path joins up. DFT converged those of its tops that could be the highest, and their rivals, and then relaxed to both sides of the highest. A ring is a loop of the film's bonds at that top. The gas is followed in straight lines from the top to the minima on both sides, and may cross the smallest ring well before or after the top, which counts only if that ring is still whole. A larger ring is also named if one was found around the gas at the top. A top's lowest vibration is taken for the one along the path, and is left out. The gas's vibrations are harmonic, with the film held. One whose force constant is negative or under 0.05 eV/Å² is listed as soft, and is raised to that wherever it's used. The film's strain energy is that of its atoms as they stand, with the gas taken away, minus the relaxed film's. Two of the film's atoms count as bonded up to 0.33 Å beyond their covalent radii's sum, but not a metal to a metal, Si or Ge, nor two cations that only share an edge. A bond is listed as broken or made only if their distance also changes by more than 0.5 Å.", "cells_with_a_value": 5, "median_barrier_to_permeation_eV": {"r²SCAN+rVV10": 0.37, "rev-vdW-DF2": 0.45, "PBE0-D3(BJ)": 0.34, "r²SCAN": 0.47}, "methods_with_dispersion_agree_on_that": {"on_the_sign": true, "spread_eV": 0.11, "as_a_percent_of_r²SCAN+rVV10's": 30}, "median_barrier_to_diffusion_eV": {"r²SCAN+rVV10": 0.51, "rev-vdW-DF2": 0.6, "PBE0-D3(BJ)": 0.49, "r²SCAN": 0.52}, "r²SCAN+rVV10's_medians_with_the_gas's_zero-point_energy_eV": {"permeation": 0.49, "diffusion": 0.58}, "rough_permeability": {"about": "By transition-state theory at each cell's highest top alone: (kT/h) × (q_top/q_gas) × exp(−E/kT) × L²/(3V) ÷ RT. E is the barrier to permeation with no zero-point energy, L the path's repeat and V the cell's volume. q_top is the partition function of the gas's vibrations there, less the lowest, and q_gas the free ideal gas's in a unit volume, both from the bottoms of their wells. Every method takes r²SCAN+rVV10's vibrations. For a dilute gas, the flux through a film is this times the difference in pressure, divided by the thickness. It leaves out other paths and tops, tunnelling, the film's own motion and any change in the film on heating. It's therefore uncertain by a power of ten at best, and by many where the barrier is high, the film is cold or the cells differ.", "median_log10_of_mol_per_m_s_Pa": {"25 °C": {"r²SCAN+rVV10": -20.9, "rev-vdW-DF2": -22.1, "PBE0-D3(BJ)": -20.2, "r²SCAN": -22.5}, "200 °C": {"r²SCAN+rVV10": -18.0, "rev-vdW-DF2": -18.7, "PBE0-D3(BJ)": -17.5, "r²SCAN": -19.0}, "400 °C": {"r²SCAN+rVV10": -16.4, "rev-vdW-DF2": -16.9, "PBE0-D3(BJ)": -16.1, "r²SCAN": -17.1}, "900 °C": {"r²SCAN+rVV10": -14.7, "rev-vdW-DF2": -15.0, "PBE0-D3(BJ)": -14.6, "r²SCAN": -15.2}}, "r²SCAN+rVV10's_in_each_cell": {"25 °C": [-20.9, -15.1, -23.9, -15.4, -20.9], "200 °C": [-18.0, -14.0, -19.9, -14.3, -18.0], "400 °C": [-16.5, -13.4, -17.9, -13.7, -16.4], "900 °C": [-14.9, -12.7, -15.7, -13.0, -14.7]}}, "by_cell": {"cell 1": {"search": "The potential tried 71 windows and relaxed 16 hops among 34 sites, in 12,932 force calls. The path repeats after 11.7 Å. DFT was run at 2 of its 4 tops, and at 0 of rival paths.", "highest_top": {"energy_above_the_free_gas_eV": {"r²SCAN+rVV10": 0.37, "rev-vdW-DF2": 0.45, "PBE0-D3(BJ)": 0.35, "r²SCAN": 0.47}, "r²SCAN+rVV10": {"it_is": "a converged saddle", "zero-point_energy_above_the_free_gas's_eV": 0.12, "gas's_wavenumbers_per_cm": [280, 390, 460, 740, 4450], "gas's_bonds_Å": [0.739], "nearest_contacts_Å": "H···O 2.30, H···O 2.30, H···O 2.40, H···O 2.42, H···Si 2.71, H···O 2.78", "gas's_Bader_charge": 0.01, "from_its_centre_to_the_untouched_film's_nearest_atom_Å": 2.15, "film's_largest_move_Å": "O 0.34", "film's_strain_energy_eV": 0.15, "film's_bonds_changed": "none", "gas's_atoms_from_its_centre_Å": "H 0.32 0.17 -0.10; H -0.32 -0.17 0.10", "film's_atoms_within_4_Å_of_that_centre": "O -0.95 -1.22 -1.85; O 0.20 -0.38 2.43; O -0.49 1.34 -2.06; O 1.78 1.43 1.15; Si 0.75 1.15 2.39; Si 0.37 -1.98 2.21; Si -1.33 0.12 -2.69; O -0.78 -2.63 1.29; O -0.47 2.22 2.32; O 1.81 -2.25 1.51; Si -0.12 -2.51 -2.35; O 0.24 3.43 -0.54; O 0.95 -3.12 -1.32; Si -0.23 2.92 -2.00; Si 3.26 2.01 0.75; O -2.93 0.38 -2.64"}}, "barrier_to_diffusion_eV": {"r²SCAN+rVV10": 0.51, "rev-vdW-DF2": 0.6, "PBE0-D3(BJ)": 0.5, "r²SCAN": 0.52}, "the_step_across_that_top_in_r²SCAN+rVV10": {"gas's_move_Å": 6.1, "film's_largest_move_Å": 0.0, "smallest_ring_found_that_the_gas_passes_through": "Si₁₀O₈", "larger_ring_found_around_the_gas_at_the_top": "Si₁₀O₉", "top_above_the_minima_on_its_two_sides,_at_the_relaxations'_settings_eV": [0.52, 0.47]}}, "cell 2": {"search": "The potential tried 71 windows and relaxed 13 hops among 34 sites, in 8,106 force calls. The path repeats after 11.9 Å. DFT was run at 2 of its 5 tops, and at 0 of rival paths.", "highest_top": {"energy_above_the_free_gas_eV": {"r²SCAN+rVV10": 0.1, "rev-vdW-DF2": 0.14, "PBE0-D3(BJ)": 0.07, "r²SCAN": 0.18}, "r²SCAN+rVV10": {"it_is": "a converged saddle", "zero-point_energy_above_the_free_gas's_eV": 0.07, "gas's_wavenumbers_per_cm": ["soft", 220, 280, 530, 4440], "gas's_bonds_Å": [0.74], "nearest_contacts_Å": "H···O 2.63, H···O 2.64, H···O 2.65, H···O 2.67, H···Si 3.08, H···Si 3.12", "gas's_Bader_charge": 0.01, "from_its_centre_to_the_untouched_film's_nearest_atom_Å": 2.58, "film's_largest_move_Å": "O 0.09", "film's_strain_energy_eV": 0.02, "film's_bonds_changed": "none", "gas's_atoms_from_its_centre_Å": "H 0.19 -0.30 0.11; H -0.19 0.30 -0.11", "film's_atoms_within_4_Å_of_that_centre": "O 0.15 0.98 2.46; O -1.86 -1.74 -0.74; O 0.21 -1.14 -2.39; O 1.83 1.86 0.60; Si 1.67 1.45 2.16; Si -1.05 -2.13 -2.10; O -2.43 -1.28 1.88; O 2.79 1.36 -1.68; Si -2.89 -2.05 0.49; O 2.54 0.16 2.68; Si 2.58 2.56 -0.65; O 3.33 -1.28 -1.16; Si 1.01 -0.64 -3.71; Si -0.99 1.27 3.55"}}, "barrier_to_diffusion_eV": {"r²SCAN+rVV10": 0.25, "rev-vdW-DF2": 0.28, "PBE0-D3(BJ)": 0.23, "r²SCAN": 0.23}, "the_step_across_that_top_in_r²SCAN+rVV10": {"gas's_move_Å": 4.1, "film's_largest_move_Å": 0.0, "smallest_ring_found_that_the_gas_passes_through": "Si₈O₇", "top_above_the_minima_on_its_two_sides,_at_the_relaxations'_settings_eV": [0.21, 0.21]}}, "cell 3": {"search": "The potential tried 74 windows and relaxed 38 hops among 38 sites, in 23,805 force calls. The path repeats after 11.9 Å. DFT was run at 1 of its 4 tops, and at 4 of rival paths.", "highest_top": {"energy_above_the_free_gas_eV": {"r²SCAN+rVV10": 0.54, "rev-vdW-DF2": 0.54, "PBE0-D3(BJ)": 0.54, "r²SCAN": 0.64}, "r²SCAN+rVV10": {"it_is": "a converged saddle", "zero-point_energy_above_the_free_gas's_eV": 0.13, "gas's_wavenumbers_per_cm": [360, 390, 450, 800, 4460], "gas's_bonds_Å": [0.738], "nearest_contacts_Å": "H···O 2.19, H···O 2.24, H···O 2.41, H···O 2.59, H···Si 2.72, H···O 2.74", "gas's_Bader_charge": 0.0, "from_its_centre_to_the_untouched_film's_nearest_atom_Å": 1.91, "film's_largest_move_Å": "O 0.45", "film's_strain_energy_eV": 0.19, "film's_bonds_changed": "none", "gas's_atoms_from_its_centre_Å": "H 0.04 0.27 -0.25; H -0.04 -0.27 0.25", "film's_atoms_within_4_Å_of_that_centre": "O -0.90 0.66 2.04; O -0.28 -0.95 -2.10; O 2.03 1.56 -0.66; O 1.50 -2.21 -0.51; Si 0.57 1.23 2.44; O -2.47 -1.22 -0.60; Si 2.40 1.19 0.89; Si 1.16 -1.69 -2.00; O 2.99 -0.32 0.77; Si -1.77 -1.59 -1.99; Si 2.44 -1.84 0.74; O 1.56 -2.08 2.08; Si 2.31 1.04 -2.18; O 2.28 -0.59 -2.38; O -1.47 1.93 -2.36; Si -2.51 0.59 2.22; Si -3.41 -0.94 0.69; O 1.11 1.64 -3.09; O 1.11 0.46 3.76; O 0.26 2.79 2.79"}}, "barrier_to_diffusion_eV": {"r²SCAN+rVV10": 0.67, "rev-vdW-DF2": 0.69, "PBE0-D3(BJ)": 0.7, "r²SCAN": 0.69}, "the_step_across_that_top_in_r²SCAN+rVV10": {"gas's_move_Å": 8.2, "film's_largest_move_Å": 0.0, "smallest_ring_found_that_the_gas_passes_through": "Si₇O₅", "top_above_the_minima_on_its_two_sides,_at_the_relaxations'_settings_eV": [0.64, 0.65]}}, "cell 4": {"search": "The potential tried 71 windows and relaxed 27 hops among 36 sites, in 9,410 force calls. The path repeats after 11.6 Å. DFT was run at 5 of its 8 tops, and at 0 of rival paths.", "highest_top": {"energy_above_the_free_gas_eV": {"r²SCAN+rVV10": 0.1, "rev-vdW-DF2": 0.13, "PBE0-D3(BJ)": 0.09, "r²SCAN": 0.19}, "r²SCAN+rVV10": {"it_is": "a converged saddle", "zero-point_energy_above_the_free_gas's_eV": 0.08, "gas's_wavenumbers_per_cm": [150, 240, 350, 570, 4440], "gas's_bonds_Å": [0.74], "nearest_contacts_Å": "H···O 2.58, H···O 2.58, H···O 2.67, H···O 2.73, H···O 2.81, H···O 2.92", "gas's_Bader_charge": 0.01, "from_its_centre_to_the_untouched_film's_nearest_atom_Å": 2.45, "film's_largest_move_Å": "O 0.12", "film's_strain_energy_eV": 0.03, "film's_bonds_changed": "none", "gas's_atoms_from_its_centre_Å": "H 0.27 -0.10 -0.23; H -0.27 0.10 0.23", "film's_atoms_within_4_Å_of_that_centre": "O -0.75 -2.44 0.18; O 0.01 2.20 -1.37; O 0.52 -1.39 2.29; O 1.10 2.27 1.17; O -0.18 0.18 -2.99; Si 0.25 3.01 0.01; O -2.13 -1.28 -1.76; Si -0.35 -2.64 1.74; O 2.94 0.69 -1.13; Si 2.36 1.44 1.85; Si 0.33 1.73 -2.88; Si -1.71 -2.70 -1.09; Si -1.78 -0.18 -2.90; Si 1.66 -0.46 2.96; O -1.23 3.39 0.64; O -2.45 1.24 -2.46; Si 3.72 0.45 0.26"}}, "barrier_to_diffusion_eV": {"r²SCAN+rVV10": 0.23, "rev-vdW-DF2": 0.27, "PBE0-D3(BJ)": 0.24, "r²SCAN": 0.23}, "the_step_across_that_top_in_r²SCAN+rVV10": {"gas's_move_Å": 3.3, "film's_largest_move_Å": 0.1, "smallest_ring_found_that_the_gas_passes_through": "Si₇O₆", "top_above_the_minima_on_its_two_sides,_at_the_relaxations'_settings_eV": [0.21, 0.05]}}, "cell 5": {"search": "The potential tried 73 windows and relaxed 36 hops among 33 sites, in 20,671 force calls. The path repeats after 11.9 Å. DFT was run at 1 of its 4 tops, and at 3 of rival paths.", "highest_top": {"energy_above_the_free_gas_eV": {"r²SCAN+rVV10": 0.38, "rev-vdW-DF2": 0.45, "PBE0-D3(BJ)": 0.34, "r²SCAN": 0.48}, "r²SCAN+rVV10": {"it_is": "a converged saddle", "zero-point_energy_above_the_free_gas's_eV": 0.11, "gas's_wavenumbers_per_cm": [190, 340, 570, 640, 4490], "gas's_bonds_Å": [0.737], "nearest_contacts_Å": "H···O 2.22, H···O 2.28, H···O 2.39, H···O 2.43, H···O 2.77, H···O 2.94", "gas's_Bader_charge": 0.0, "from_its_centre_to_the_untouched_film's_nearest_atom_Å": 2.19, "film's_largest_move_Å": "O 0.23", "film's_strain_energy_eV": 0.12, "film's_bonds_changed": "none", "gas's_atoms_from_its_centre_Å": "H 0.16 0.32 -0.10; H -0.16 -0.32 0.10", "film's_atoms_within_4_Å_of_that_centre": "O 2.28 -0.21 -0.78; O -1.60 -1.31 -1.26; O 0.40 1.48 1.98; O -1.97 0.41 1.56; O -1.83 1.37 -1.72; O 0.81 -0.06 -2.95; Si 1.79 0.73 2.39; Si -1.13 1.42 2.49; Si -2.32 -0.12 -2.12; Si 3.08 -0.20 0.62; Si 2.22 -0.63 -2.34; O -0.38 -2.38 2.31; Si -2.46 -2.46 -0.50; O 1.42 -0.65 3.16; Si -3.36 -0.41 1.56; O -3.34 -1.69 0.60; O -1.61 3.52 -0.19; O -1.61 -3.57 0.28; Si 0.99 -2.19 3.16"}}, "barrier_to_diffusion_eV": {"r²SCAN+rVV10": 0.52, "rev-vdW-DF2": 0.6, "PBE0-D3(BJ)": 0.49, "r²SCAN": 0.53}, "the_step_across_that_top_in_r²SCAN+rVV10": {"gas's_move_Å": 6.7, "film's_largest_move_Å": 0.1, "smallest_ring_found_that_the_gas_passes_through": "Si₈O₇", "top_above_the_minima_on_its_two_sides,_at_the_relaxations'_settings_eV": [0.39, 0.52]}}}, "run_times": ["r²SCAN+rVV10 relaxation and vibrations of the free gas, in VASP (2 atoms): 198 s on 16 vCPUs (AMD EPYC).", "single points in r²SCAN+rVV10, then rev-vdW-DF2, then r²SCAN, then PBE0-D3(BJ), in VASP, 16 runs (2 to 112 atoms): 162 to 1,700 s each on 16 vCPUs (AMD EPYC, Intel Xeon).", "r²SCAN+rVV10 relaxation of the film alone, in VASP, 6 runs (110 atoms): 211 to 308 s each on 16 vCPUs (AMD EPYC, Intel Xeon).", "the search for sites and paths with the learned potential PET-MAD-S 1.6, 5 runs (112 atoms): 1,276 to 4,029 s each on 16 vCPUs (AMD EPYC, Intel Xeon).", "r²SCAN+rVV10 relaxation of the gas at a site, in VASP, 20 runs (112 atoms): 156 to 1,034 s each on 16 vCPUs (AMD EPYC, Intel Xeon).", "r²SCAN+rVV10 search for the saddle at a top, in VASP, 18 runs (112 atoms): 288 to 1,669 s each on 16 vCPUs (AMD EPYC).", "r²SCAN+rVV10 relaxations from both sides of the highest top, in VASP, 5 runs (112 atoms): 828 to 1,569 s each on 16 vCPUs (AMD EPYC, Intel Xeon).", "single points in r²SCAN+rVV10, in VASP, 10 runs (110 atoms): 242 to 412 s each on 16 vCPUs (AMD EPYC, Intel Xeon).", "r²SCAN+rVV10 vibrations of the gas in the held film, in VASP, 10 runs (112 atoms): 499 to 1,043 s each on 16 vCPUs (AMD EPYC, Intel Xeon)."]}